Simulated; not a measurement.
{"reaction": "Mn(thd)2 → Mn(thd) + thd", "what": "Loss of thd from bis(2,2,6,6-tetramethyl-3,5-heptanedionato)manganese as a radical, in the gas", "ligands": {"thd": "2,2,6,6-tetramethyl-3,5-heptanedionato"}, "about": "Each species is calculated as one uncharged molecule in vacuum, in its lowest form found, whatever its form in a real solid, liquid or vapour. Molecules are chosen to fill series, and some have never been made.", "series": ["Loss of thd from M(thd)2 as a radical, in the gas", "Loss of X from MnX2 as a radical, in the gas"], "method": {"program": "The DFT code, in Gaussian basis sets, with all electrons and scalar relativity (X2C).", "structures": "Shapes, conformers and spins were searched with the learned potential OrbMol-v2. The lowest few of each spin were then relaxed in PBE0-D3(BJ), which also gave the harmonic vibrations. That used x2c-TZVPPall on C and H, and the energies' basis on other atoms.", "energies": "Single points on those structures, each with a search for lower electronic states, in x2c-TZVPPall (quadruple zeta from K on) with added diffuse functions, and with no counterpoise correction. Open shells are unrestricted, and so is a singlet where that lowers it. Each species has the spin that is lowest in ωB97M-V, which is the main method. ωB97M(2) is a double hybrid. Its second-order term can fail badly for a partly filled d shell, above all in the first row.", "thermal_terms": "An ideal gas at 1 bar, of rigid rotors with PBE0-D3(BJ)'s unscaled harmonic vibrations. The entropy of modes under about 100 cm⁻¹ is damped by Grimme's formula. Only one conformer counts, so entropies and free energies of floppy molecules are rough. All the methods share these terms, and the spin–orbit shift.", "charges_and_bond_orders": "Intrinsic charges and spin populations come from the DFT code's own form of intrinsic atomic orbitals, and bond orders are Wiberg–Mayer indices in similar orbitals.", "spin_orbit_coupling": "Only degenerate radicals' first-order lowering is counted, from their PBE0 orbitals, or for a free atom from the DFT code's built-in PBE atom."}, "check_against_measurements": "This reaction counts as unchecked, as the check had too few cases like it. On 30 measured transition metals' bond enthalpies (nearly all to F, Cl or methyl, and none of them to Zr or Hf), ωB97M-V is off by a mean of 18 kJ/mol (4.8%), and passes the marks that were set beforehand.", "check_of_the_search": "Of 139 random reactions that were searched again, with 2.5 times the effort and other random starts, 0 of 263 species and 2 of 32 saddles came out over 4 kJ/mol lower. The largest fall in a barrier was 41 kJ/mol (13%). The reaction enthalpies moved by a mean of 0.1 kJ/mol (0.04%). That leaves out 1 whose repeat hadn't ended.", "products_less_reactants": {"enthalpy_at_298_K_kJ_per_mol": {"ωB97M-V": 459.4, "PBE0-D3(BJ)": 441.1, "r²SCAN-D4": 435.8, "ωB97M(2)": 448.9}, "agreement": "The 4 values agree on its sign. They span 24 kJ/mol, or 5% of ωB97M-V's.", "its_parts_kJ_per_mol": {"ωB97M-V electronic energy": 469.4, "spin–orbit shift": 0.0, "PBE0-D3(BJ) zero-point energy": -10.3, "heating to 298 K": 0.3}, "PBE0-D3(BJ)_entropy_at_298_K_J_per_mol_K": 225, "ωB97M-V_Gibbs_energy_at_1_bar_kJ_per_mol": {"298 K": 392, "500 K": 344, "700 K": 296}, "D3(BJ)_dispersion's_part_of_PBE0's_value_kJ_per_mol": 14.2}, "the_broken_bond_in_PBE0-D3(BJ)": {"ligand": "thd", "binds": "by 2 of its 2 possible donor atoms", "distances_Å": {"Mn–O": [2.015, 2.016]}, "sum_of_those_bonds'_orders": 0.56, "ligand's_intrinsic_charge_e": -0.7, "ligand's_Bader_charge_e": -0.77, "electronic_energy_to_part_the_unrelaxed_fragments_kJ_per_mol": 496, "their_relaxation_afterwards_kJ_per_mol": {"the rest": -1, "the ligand": -45}}, "ceilings_on_the_rate": {"method": "A rough ceiling, as no path was searched: the equilibrium constant, times the rate at which the two products would rejoin if every collision of hard spheres 5 Å across did so, and at most kT/h. A barrier to rejoining, a change of spin or the need to line up makes the real rate lower, perhaps by powers of ten. It's the forward rate alone, in the high-pressure limit, so a small molecule at a reactor's pressure can be far slower, and a surface far faster. The rates aren't checked against measurements, and an error of 10 kJ/mol changes one 8-fold at 300 °C. The methods share their entropies, whose error can be tenfold too, and isn't in the spread.", "200 °C": {"log10_of_the_rate_per_s": {"ωB97M-V": -29.1, "PBE0-D3(BJ)": -27.1, "r²SCAN-D4": -26.5, "ωB97M(2)": -28.0}, "spread_across_methods_in_powers_of_ten": 2.6, "in_ωB97M-V": {"set_by": "the products' parting", "ΔH_kJ_per_mol": 458, "log10_of_the_prefactor_of_exp(−ΔH/RT)_per_s": 21.4}}, "300 °C": {"log10_of_the_rate_per_s": {"ωB97M-V": -20.2, "PBE0-D3(BJ)": -18.6, "r²SCAN-D4": -18.1, "ωB97M(2)": -19.3}, "spread_across_methods_in_powers_of_ten": 2.1, "in_ωB97M-V": {"set_by": "the products' parting", "ΔH_kJ_per_mol": 457, "log10_of_the_prefactor_of_exp(−ΔH/RT)_per_s": 21.4}}, "400 °C": {"log10_of_the_rate_per_s": {"ωB97M-V": -14.0, "PBE0-D3(BJ)": -12.6, "r²SCAN-D4": -12.1, "ωB97M(2)": -13.2}, "spread_across_methods_in_powers_of_ten": 1.8, "in_ωB97M-V": {"set_by": "the products' parting", "ΔH_kJ_per_mol": 456, "log10_of_the_prefactor_of_exp(−ΔH/RT)_per_s": 21.4}}}, "species": [{"species": "Mn(thd)2", "name": "bis(2,2,6,6-tetramethyl-3,5-heptanedionato)manganese", "formula": "C22H38MnO4", "spin": "sextet", "⟨S²⟩_in_ωB97M-V": 8.754, "spins_tried": ["doublet", "quartet", "sextet"], "electronic_energies_of_other_low_spins_over_this_one_kJ_per_mol": {"quartet": {"ωB97M-V": 95.5, "PBE0-D3(BJ)": 85.7, "r²SCAN-D4": 34.3, "ωB97M(2)": 77.9}}, "starts_relaxed": {"by the learned potential": 66, "by DFT, until clearly higher": 8}, "in_PBE0-D3(BJ)": {"bonds_to_the_centre": [{"ligand": "thd", "count": 2, "binds": "by 2 of its 2 possible donor atoms", "distances_Å": {"Mn–O": [2.015, 2.016]}, "sum_of_those_bonds'_orders": 0.56, "ligand's_intrinsic_charge_e": -0.7}], "angles_degrees": {"O–Mn–O": [89, 120]}, "centre's_charge_e": {"intrinsic": 1.41, "Bader": 1.54}, "centre's_intrinsic_spin_population": 4.75, "dipole_moment_D": 0.0, "highest_filled_level_eV": -5.92, "orbital_gap_eV": 4.43, "zero_point_energy_kJ_per_mol": 1481.8, "entropy_at_298_K_J_per_mol_K": 842, "strongest_harmonic_infrared_bands_[cm⁻¹,km/mol]": [[1467, 606], [1487, 404], [1565, 1073], [1626, 1248], [3120, 318]], "atoms_Å": "Mn 0.000 0.000 0.000; C 2.468 3.506 -1.980; C 1.722 3.907 -0.705; C 1.191 5.326 -0.859; C 2.683 3.854 0.486; C 0.636 2.858 -0.461; O 1.070 1.676 -0.331; C -0.713 3.227 -0.396; C -1.789 2.357 -0.179; C -3.223 2.886 -0.128; C -3.798 2.516 1.242; C -4.014 2.167 -1.224; C -3.337 4.390 -0.331; O -1.685 1.107 -0.010; H 3.295 4.196 -2.158; H 1.805 3.539 -2.849; H 2.867 2.496 -1.891; H 0.515 5.417 -1.711; H 0.667 5.664 0.037; H 2.028 6.006 -1.028; H 2.178 4.141 1.411; H 3.086 2.850 0.611; H 3.512 4.547 0.323; H -0.943 4.269 -0.524; H -3.738 1.441 1.407; H -3.255 3.020 2.044; H -4.845 2.821 1.298; H -3.627 2.417 -2.215; H -5.063 2.470 -1.183; H -3.957 1.087 -1.095; H -4.389 4.681 -0.280; H -2.957 4.700 -1.307; H -2.804 4.947 0.441; C -0.265 -2.798 3.795; C 0.969 -3.041 2.922; C 1.276 -4.532 2.890; C 2.167 -2.292 3.514; C 0.684 -2.433 1.548; O 0.429 -1.193 1.567; C 0.715 -3.227 0.395; C 0.471 -2.782 -0.910; C 0.535 -3.751 -2.090; C -0.835 -3.729 -2.775; C 1.597 -3.223 -3.058; C 0.878 -5.183 -1.701; O 0.186 -1.589 -1.226; H -0.500 -1.735 3.843; H -0.081 -3.163 4.808; H -1.136 -3.326 3.398; H 2.163 -4.752 2.294; H 0.439 -5.111 2.493; H 1.466 -4.882 3.907; H 3.065 -2.452 2.913; H 1.968 -1.222 3.559; H 2.366 -2.654 4.525; H 0.946 -4.268 0.523; H -1.100 -2.716 -3.074; H -0.815 -4.363 -3.664; H -1.613 -4.106 -2.107; H 1.632 -3.854 -3.949; H 2.587 -3.232 -2.597; H 1.369 -2.202 -3.362; H 0.903 -5.804 -2.599; H 0.134 -5.610 -1.025; H 1.858 -5.251 -1.225"}}, {"species": "Mn(thd)", "name": "(2,2,6,6-tetramethyl-3,5-heptanedionato)manganese", "formula": "C11H19MnO2", "spin": "septet", "⟨S²⟩_in_ωB97M-V": 12.002, "spins_tried": ["singlet", "triplet", "quintet", "septet"], "electronic_energies_of_other_low_spins_over_this_one_kJ_per_mol": {"broken-symmetry quintet (a mixture of spins, with ⟨S²⟩ = 6.80 in ωB97M-V)": {"ωB97M-V": 36.3, "PBE0-D3(BJ)": 69.2, "r²SCAN-D4": 79.2, "ωB97M(2)": 67.5}}, "starts_relaxed": {"by the learned potential": 64, "by DFT, until clearly higher": 5}, "in_PBE0-D3(BJ)": {"bonds_to_the_centre": [{"ligand": "thd", "count": 1, "binds": "by 2 of its 2 possible donor atoms", "distances_Å": {"Mn–O": [2.023, 2.023]}, "sum_of_those_bonds'_orders": 0.52, "ligand's_intrinsic_charge_e": -0.78}], "angles_degrees": {"O–Mn–O": [87]}, "centre's_charge_e": {"intrinsic": 0.78, "Bader": 0.77}, "centre's_intrinsic_spin_population": 5.76, "dipole_moment_D": 2.89, "highest_filled_level_eV": -4.6, "orbital_gap_eV": 2.99, "zero_point_energy_kJ_per_mol": 740.7, "entropy_at_298_K_J_per_mol_K": 544, "strongest_harmonic_infrared_bands_[cm⁻¹,km/mol]": [[1445, 276], [1568, 589], [1628, 511], [3047, 139], [3123, 198]], "atoms_Å": "Mn 0.000 0.000 0.000; C 0.729 -2.284 -5.011; C 1.162 -2.221 -3.553; C 2.638 -1.819 -3.480; C 0.978 -3.599 -2.910; C 0.373 -1.217 -2.716; O 0.722 -1.152 -1.497; C -0.646 -0.448 -3.286; C -1.418 0.493 -2.597; C -2.511 1.286 -3.309; C -2.169 2.772 -3.161; C -2.656 0.948 -4.786; C -3.832 0.993 -2.591; O -1.284 0.762 -1.364; H 1.339 -3.022 -5.536; H 0.863 -1.326 -5.517; H -0.315 -2.588 -5.113; H 2.977 -1.779 -2.446; H 2.800 -0.839 -3.936; H 3.246 -2.548 -4.020; H -0.067 -3.914 -2.951; H 1.293 -3.584 -1.868; H 1.576 -4.339 -3.446; H -0.852 -0.591 -4.331; H -1.231 3.011 -3.668; H -2.960 3.378 -3.607; H -2.072 3.043 -2.110; H -3.454 1.556 -5.217; H -1.741 1.161 -5.344; H -2.920 -0.100 -4.940; H -4.632 1.589 -3.034; H -4.103 -0.061 -2.683; H -3.759 1.239 -1.532"}}, {"species": "thd", "name": "the neutral radical of the 2,2,6,6-tetramethyl-3,5-heptanedionato ligand", "formula": "C11H19O2", "smiles": "CC(C)(C)C(=O)C=C([O])C(C)(C)C", "spin": "doublet", "⟨S²⟩_in_ωB97M-V": 0.768}], "run_times": ["search over shapes, conformers and spins, with the learned potential OrbMol-v2, 3 runs (32 to 65 atoms): 170 to 568 s each on 4 vCPUs (AMD EPYC, Intel Xeon).", "PBE0-D3(BJ) relaxations and vibrations, in the DFT code (65 atoms): 470 s on one H200.", "single points in four functionals, with PBE0's charges and bond orders, in the DFT code, 2 runs (65 atoms): 49 to 115 s each on one H200.", "PBE0-D3(BJ) relaxations and vibrations, in the DFT code, 2 runs (32 to 33 atoms): 229 to 2,402 s each on 16 vCPUs (AMD EPYC).", "single points in four functionals, with PBE0's charges and bond orders, in the DFT code, 3 runs (32 to 33 atoms): 104 to 585 s each on 16 vCPUs (AMD EPYC).", "PBE0-D3(BJ) single points of the two unrelaxed fragments, in the DFT code (33 atoms): 54 s on 16 vCPUs (AMD EPYC)."]}